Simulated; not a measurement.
{"formula": "RbK2OF", "space_group": "P2_1/m", "property": "band gap", "method": {"name": "HSE06, without phonons or spin–orbit coupling, but for the values that name the coupling", "program": "dft", "known_error": "In our tests on 150 semiconductors to which it gave 1 to 4 eV, HSE06 missed the measured gap by 0.3 eV on average, and was up to about 1 eV too narrow in ionic ones."}, "structure": {"cell": {"a": 7.639, "b": 3.82, "c": 8.368, "beta": 113.17}, "sites": [["Rb", "2e", 0.0446, 0.25, 0.338], ["K", "2e", 0.5751, 0.25, 0.3495], ["K", "2e", 0.6704, 0.25, 0.988], ["O", "2e", 0.2642, 0.25, 0.7775], ["F", "2e", 0.697, 0.25, 0.6872]], "relaxed_in": "r²SCAN", "starting_structure": "a calculated one from the Alexandria database"}, "values": {"band_gap_eV": 2.61, "gap_type": "direct", "valence_top_at": "Γ", "conduction_bottom_at": "Γ", "least_direct_gap_eV": 2.61, "band_gap_with_spin_orbit_eV": 2.61}, "ground_state": {"method": "r²SCAN", "program": "dft", "energy_above_hull_meV_per_atom": 56, "band_gap_eV": 1.67, "magnetic_order": "none"}, "notes_on_the_results": {"notes": ["Spin–orbit coupling doesn't change the gap in r²SCAN on this structure, and so is taken not to change HSE06's."]}, "run_times": {"this_property": ["HSE06 single point with band energies (10 atoms, 48 k-points, bands at 4 k-points): 8 s on 16 vCPUs (AMD EPYC).", "r²SCAN+SOC single point with band energies (10 atoms, 48 k-points, with a search for the band edges over many further k-points): 12 s on 16 vCPUs (Intel Xeon).", "Together these used 5.3 vCPU-minutes.", "Of these, the runs added for a study of the band edges with spin–orbit coupling (methods run: r²SCAN+SOC) used 3.2 vCPU-minutes.", "A calculation may also rest on runs that weren't added for it."]}}